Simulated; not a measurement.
{"formula": "PbGa2UBr8", "space_group": "P2/m", "property": "electric field gradients and quadrupole couplings", "method": {"name": "r²SCAN+U (U = 1 eV on uranium)", "program": "dft", "known_error": "In our tests on 74 crystals, none a known magnet or with a U, 83 quadrupole couplings lay typically 10% from the measured ones, but small ones can be far off, and in four salts with nearly degenerate d orbitals Fe's Mössbauer splittings were mostly 1.6 to 3 times too large."}, "notes": ["The gradients are for atoms at rest. Vzz is the tensor's principal value of largest size. A coupling is the size of eQVzz/h, for the isotope's tabulated quadrupole moment Q (Stone, IAEA, INDC(NDS)-0833, 2021). A site's number counts its element's sites in the structure's order.", "Spin–orbit coupling is left out, which can move the gradients at and beside Pb and U. In our tests it moved some heavy elements' by next to nothing, and Bi's in Bi₂Se₃ by over half.", "We haven't compared a gradient at Pb with measurement, so the known error doesn't cover it.", "The gradients are those of the magnetic state, whose order, uneven filling of the orbitals or slight distortion can give a site a gradient or an asymmetry that the structure's symmetry forbids. Where it makes a site's atoms differ, the largest is given. An NQR line leaves out the hyperfine field of that order, which would split it.", "The remaining notes are on the crystal's structure and ground state.", "The ground state's moments on uranium are the spins alone, without the orbital moments that spin–orbit coupling brings. The real moments on uranium, and their order, may be quite different, or they may vanish.", "In our tests on UO₂, CeO₂ and CeF₃, the gap in r²SCAN+U was about 1 to 3 eV too narrow (against the measured gaps in Chen and Kaltsoyannis, J. Phys. Chem. C 126, 11426, 2022; Lukens et al., Chemical Science, 2023; and Itoh et al., Journal of Luminescence, 2009).", "r²SCAN+U can choose the wrong magnetic order, or give one to a crystal that really has none."], "caution": "Some of these results are doubtful; see the notes after them.", "values": {"sites": {"Pb": {"Vzz_1e21_V_per_m2": -10.4, "asymmetry": 0.97}, "Ga": {"Vzz_1e21_V_per_m2": 3.87, "asymmetry": 0.39, "isotope": "69Ga", "quadrupole_coupling_size_MHz": 16.0, "highest_NQR_line_MHz": 8.2}, "U": {"Vzz_1e21_V_per_m2": null}, "Br1": {"Vzz_1e21_V_per_m2": 16.1, "asymmetry": 0.86, "Vzz_axis": "towards a neighbouring Pb", "isotope": "79Br", "quadrupole_coupling_size_MHz": 120, "highest_NQR_line_MHz": 67.2}, "Br2": {"Vzz_1e21_V_per_m2": 10.2, "asymmetry": 0.5, "Vzz_axis": "towards a neighbouring U", "isotope": "79Br", "quadrupole_coupling_size_MHz": 76.3, "highest_NQR_line_MHz": 39.7}, "Br3": {"Vzz_1e21_V_per_m2": -14.6, "asymmetry": 0.04, "isotope": "79Br", "quadrupole_coupling_size_MHz": 109, "highest_NQR_line_MHz": 54.6}}}, "structure": {"cell": {"a": 6.925, "b": 8.87, "c": 7.229, "beta": 92.06}, "sites": [["Pb", "1a", 0, 0, 0], ["Ga", "2l", 0.5, 0.2333, 0.5], ["U", "1b", 0, 0.5, 0], ["Br", "2m", 0.2619, 0, 0.3427], ["Br", "2n", 0.2184, 0.5, 0.3211], ["Br", "4o", 0.2341, 0.2662, 0.8584]], "relaxed_in": "r²SCAN+U (U = 1 eV on uranium)", "starting_structure": "a calculated one from the Alexandria database"}, "ground_state": {"method": "r²SCAN+U", "program": "dft", "energy_above_hull_meV_per_atom": 114, "magnetic_order": "ferromagnetic", "kind_of_order_is_decided_in_this_method": false}, "notes_on_the_results": {"notes": ["In 10²¹ V/m², Vzz comes out as −7.21 (asymmetry 0.13) at U. That isn't given as a value, since the f shell may be partly filled, and this calculation can't be relied on for which of its orbitals are filled.", "By Löwdin's projections, Br1's p orbital along the axis of Vzz holds 1.68 electrons, and the two across it 1.84 each on average; Br2's p orbital along the axis of Vzz holds 1.65 electrons, and the two across it 1.80 each on average; Br3's p orbital along the axis of Vzz holds 1.87 electrons, and the two across it 1.72 each on average. These counts move charge from anions to cations, so they compare only between sites with like neighbours, and to about 0.03 electron. In our tests an imbalance of under 0.2 electron followed the gradient poorly.", "Where the asymmetry is near 1, Vzz's sign and axis say little.", "The remaining notes are on the crystal's structure and ground state.", "The magnetic order is undecided, since the lowest states are too close to rank with confidence.", "The gap depends on the order: in r²SCAN+U and on the same k-points, another state, with opposed spins and no net moment, has a gap that is 0.05 eV wider.", "An order of the f orbitals shifts atoms by up to 0.02 Å, which is averaged out in the structure that is given.", "The electrons with a U may settle in several states, and this is the lowest that a search found in this cell."]}, "run_times": {"this_property": ["r²SCAN+U single point with electric field gradients (12 atoms, 96 k-points, spin-polarised): 69 s on 16 vCPUs (Intel Xeon).", "r²SCAN+U single point (12 atoms, 96 k-points, spin-polarised): 1.7 min on 16 vCPUs (Intel Xeon).", "Together these used 46 vCPU-minutes."]}}